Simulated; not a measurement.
{"formula": "Sr2IrPdGa4", "space_group": "Amm2", "property": "plasma frequency and Fermi velocity", "method": {"name": "r²SCAN", "program": "The DFT code and BoltzTraP2 26.3.1", "known_error": "In our tests on 28 metals, its plasma frequencies missed the measured ones by 13% in the median and were mostly too high, most of all in the magnets Fe and FeSn, at 1.7 and 2.6 times the measured."}, "notes": ["BoltzTraP2 interpolated the bands from 3860 irreducible k-points. The sums over the Fermi surface are at 300 K, without spin–orbit coupling. The plasma frequency is Drude's, unscreened. All electrons are taken to have one mean free path λ, which isn't calculated. Correlations that make electrons heavier are left out."], "values": {"plasma_frequency_eV": 3.98, "rms_fermi_velocity_1e5_m_per_s": 5.29, "resistivity_times_mean_free_path_1e-16_ohm_m2": 17.6, "lowest_plasma_frequency_eV": 2.98, "highest_plasma_frequency_eV": 4.78, "resistivity_times_mean_free_path_along_best_axis_1e-16_ohm_m2": 13.0, "resistivity_times_mean_free_path_along_worst_axis_1e-16_ohm_m2": 26.7}, "structure": {"cell": {"a": 7.347, "b": 4.187, "c": 11.235}, "sites": [["Sr", "2a", 0, 0, 0], ["Sr", "2b", 0.5, 0, 0.1069], ["Ir", "2a", 0, 0, 0.2714], ["Pd", "2b", 0.5, 0, 0.8349], ["Ga", "4c", 0.1882, 0, 0.7268], ["Ga", "4c", 0.3039, 0, 0.3817]], "relaxed_in": "r²SCAN", "starting_structure": "a calculated one from the Open Quantum Materials Database"}, "ground_state": {"method": "r²SCAN", "program": "dft", "energy_above_hull_meV_per_atom": 37, "magnetic_order": "none"}, "notes_on_the_results": {"notes": ["The plasma frequency is 4.78 eV along b, 3.98 along a and 2.98 along c, with a root mean square of 3.98. On their own k-mesh, these sums have 0.47 states per eV and atom at the Fermi level.", "The resistivity times λ is 13.0 × 10⁻¹⁶ Ω m² along b, 17.7 along a and 26.7 along c, with a harmonic mean of 17.6."]}, "run_times": {"this_property": ["r²SCAN single point with band energies (8 atoms, 300 k-points, bands at 102 k-points): 35 s on 4 vCPUs (AMD EPYC).", "r²SCAN single point with band energies, 9 runs (8 atoms, 300 k-points): from 15 s (bands at 228 k-points) to 54 s (bands at 1,930 k-points) on 16 vCPUs (AMD EPYC), summing to 4.3 min.", "BoltzTraP2, band interpolation and Boltzmann transport, 4 runs (8 atoms, 5 bands): from 6 s (102 irreducible k-points) to 16 s (1,446 irreducible k-points) on 4 vCPUs (AMD EPYC), summing to 36 s.", "BoltzTraP2, band interpolation and Boltzmann transport (8 atoms, 5 bands, 3,860 irreducible k-points): 2.8 min on 32 vCPUs (AMD EPYC).", "Together these used 2.7 vCPU-hours."]}}